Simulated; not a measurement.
{"formula": "CoRhTe4", "space_group": "P2/m", "property": "relaxed structure and formation energy", "method": {"name": "r²SCAN+rVV10", "program": "dft", "known_error": "On layered crystals in our tests, it missed measured formation enthalpies by 0.08 eV per atom and volumes by 1.9% on average. Its competing phases and elements may have used any of our builds. Put on one zero, their energies agreed within 0.13 meV per atom in nine of ten, but about one magnetic run in fifty ended in another state."}, "notes": ["A learned potential took the relaxation's first steps, and DFT finished it. No distortion of lower symmetry was looked for, except any that an order of spins or orbitals brings, so the crystal may be unstable against one.", "The values with spin–orbit coupling rest on a further run, with no atom moved. All the others leave it out.", "The hull is built from a list of measured and predicted phases of these elements, in the same method. Most of those were relaxed by a learned potential and then loosely by DFT, which in a few left the potential's cell as it was.", "In our tests the cohesive energies of 22 transition metals missed by 0.4 eV per atom on average, and a compound carries its elements' errors in proportion.", "The states at the Fermi level are averaged over about 0.1 eV.", "A label such as Te1 counts that element's sites, in the structure's order.", "The formation energy is relative to ferromagnetic fcc Co (lower in r²SCAN+rVV10 than its usual form), fcc Rh and trigonal Te."], "structure": {"cell": {"a": 5.494, "b": 3.819, "c": 6.667, "beta": 90.35}, "sites": [["Co", "1a", 0, 0, 0], ["Rh", "1f", 0, 0.5, 0.5], ["Te", "2m", 0.2507, 0, 0.3227], ["Te", "2n", 0.2399, 0.5, 0.844]], "relaxed_in": "r²SCAN+rVV10", "before_relaxation": {"source": "a calculated one from the Alexandria database", "space_group": "P2/m", "cell": {"a": 5.53, "b": 3.855, "c": 6.741, "beta": 90.37}, "sites": [["Co", "1a", 0, 0, 0], ["Rh", "1f", 0, 0.5, 0.5], ["Te", "2m", 0.2493, 0, 0.3215], ["Te", "2n", 0.2382, 0.5, 0.8448]]}}, "values": {"formation_energy_eV_per_atom": -0.302, "energy_above_hull_meV_per_atom": 34, "cohesive_energy_eV_per_atom": 3.77, "band_gap_eV": 0.0, "states_at_fermi_level_per_eV_per_atom": 0.49, "unenhanced_sommerfeld_coefficient_mJ_per_K2_per_mol_of_atoms": 1.15, "density_g_per_cm3": 7.98, "volume_Å3_per_atom": 23.32, "magnetic_order": "none", "formation_energy_with_spin_orbit_eV_per_atom": -0.301, "band_gap_with_spin_orbit_eV": 0.0, "states_at_fermi_level_with_spin_orbit_per_eV_per_atom": 0.47, "dimensions_of_bonding": 2, "is_polar": false, "nearest_neighbours_Å": {"Co–Te": 2.55, "Rh–Te": 2.64}, "neighbours": {"Co": "6 Te at 2.55 Å [CoTe₆ octahedron, angles 83 to 97°]", "Rh": "6 Te at 2.64 Å [RhTe₆ octahedron, angles 83 to 97°]", "Te1": "1 Co at 2.55 Å and 2 Rh at 2.64 Å", "Te2": "2 Co at 2.55 Å and 1 Rh at 2.64 Å"}, "shortest_distances_of_other_pairs_Å": {"Co–Co": 3.82, "Rh–Rh": 3.82, "Co–Rh": 3.84}, "lowest_mixture_of_other_formulas": [{"formula": "CoTe2", "space_group": "Pnnm", "share_of_atoms": 0.5, "formation_energy_eV_per_atom": -0.192, "structure_is_from": "the Materials Project"}, {"formula": "RhTe2", "space_group": "C2/m", "share_of_atoms": 0.5, "formation_energy_eV_per_atom": -0.479, "structure_is_by_analogy": true}], "energy_above_that_mixture_meV_per_atom": 34}, "notes_on_the_results": {"notes": ["Through its 6 Te, Co shares edges with 2 Co and 4 Rh. Through its 6 Te, Rh shares edges with 4 Co and 2 Rh.", "The strongest bonds, judged by their lengths, form layers, and the shortest contact between those is Te–Te at 3.52 Å.", "Another structure of this formula, one built by analogy with a form of CoRhS₄, in space group P2_1/c, lies 28 meV per atom below the crystal. That structure has a formation energy of −0.330 eV per atom and 22.2 Å³ per atom, and is listed with 12 atoms in its primitive cell. On its own mesh of k-points, that structure's gap is zero in r²SCAN+rVV10 (a full calculation may find another magnetic order, and a gap that differs by about 1 eV).", "The RhTe₂ in the mixture lies 24 meV per atom below a measured form, which is in space group Pa-3 (COD 4124648).", "No lower state came from starting with parallel or opposed spins."]}, "run_times": {"relaxation_and_ground_state": ["The learned potential PET-OMat, first guess at the structure, which DFT may not use (6 atoms): 10 s on 4 vCPUs (AMD EPYC).", "r²SCAN+rVV10 single point, 5 runs (6 atoms): from 12 s (60 k-points, spin-polarised) to 13 s (300 k-points, light settings) on 4 vCPUs (AMD EPYC), summing to 61 s.", "r²SCAN+rVV10 single point, 14 runs (spin-polarised, light settings): from 8 s (6 atoms, 300 k-points) to 22 s (12 atoms, 160 k-points) on 16 vCPUs (AMD EPYC), summing to 3.3 min.", "r²SCAN+rVV10 relaxation, 2 runs (6 atoms): 16 s (280 k-points, 7 steps) and 21 s (660 k-points, 6 steps) on 16 vCPUs (AMD EPYC).", "r²SCAN+rVV10 single point with band energies (6 atoms, 300 k-points, bands at 427 k-points): 13 s on 16 vCPUs (AMD EPYC).", "r²SCAN+rVV10 single point with density of states (6 atoms, 144 k-points, 1,152-point k-mesh for the density of states): 9 s on 16 vCPUs (AMD EPYC).", "r²SCAN+rVV10+SOC single point with density of states (6 atoms, 144 k-points, 1,152-point k-mesh for the density of states): 27 s on 16 vCPUs (AMD EPYC).", "Together these used 80 vCPU-minutes."]}}